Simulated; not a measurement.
{"formula": "Ta2Be3Al", "space_group": "P6_3/mmc", "property": "Bader charges", "method": {"name": "r²SCAN, with Bader's analysis of the density", "program": "our DFT code", "known_error": "In our tests on over 100 crystals, our DFT code's and VASP's mean charges of an element differed by 0.01 e in the median, and by about 0.3 e at most, in perchlorates, where our DFT code's match a calculation with all the electrons."}, "notes": ["A Bader charge is not an oxidation state: in a salt it's usually smaller, and in an alloy it also counts how the atoms share the space.", "Our own script averages the atoms' charges, and gives any maximum of the density on a bond between two like atoms of a non-metal or metalloid to those atoms.", "Electrons between the atoms, as in an electride, count as an atom's unless the density has a maximum there.", "The values leave out spin–orbit coupling."], "structure": {"cell": {"a": 4.752, "c": 7.665}, "sites": [["Ta", "4f", "1/3", "2/3", 0.066], ["Be", "6h", 0.8202, 0.6404, 0.25], ["Al", "2a", 0, 0, 0]], "relaxed_in": "r²SCAN", "starting_structure": "a calculated one from the Alexandria database"}, "values": {"mean_charges_e": {"Ta": 0.09, "Be": 0.24, "Al": -0.9}, "mean_basin_volumes_Å3": {"Ta": 17.8, "Be": 7.5, "Al": 16.8}}, "ground_state": {"method": "r²SCAN", "program": "our DFT code", "energy_above_hull_meV_per_atom": 0, "magnetic_order": "none"}, "run_times": {"this_property": ["Our DFT code, r²SCAN single point with Bader charges (12 atoms, 847 k-points): 66 s on 4 vCPUs (Intel Xeon)."]}}